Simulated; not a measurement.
{"formula": "Rh2SbTe", "space_group": "P-6m2", "property": "orbital make-up of the electronic states", "method": {"name": "r²SCAN, with Löwdin's projections of the states", "program": "our DFT code", "known_error": "In our tests on 61 crystals, our DFT code and VASP agreed within 0.05 eV on a centre and 1 point on a share nine times in ten, but another choice of orbitals often changes a share by 10 to 60% of itself, and typically moves a centre by 0.1 eV, or by 0.3 for an early metal's d and 0.7 for a metal's p."}, "notes": ["Our DFT code projects the states on free atoms' orbitals, made orthogonal by Löwdin's method, and our own script averages over energy, so counts and shares are approximate.", "A shell's centre is the mean energy of the middle 80% of its filled states, over all its element's atoms, and its marks are the means around their 10% and 90% points. Its count includes its share of the bonds, so a formally empty shell has one too.", "Energies are from the Fermi level, and states are counted down to −12 eV, or −17 for Sb 5s, Sb 5p, Te 5s and Te 5p. A shell may have gaps between its marks, so its centre is a mean and needn't be a level. Weight in a distant band can pull a mark far out, and the centre too.", "Densities of states are of both spins, and are converged to about 5%, except beside narrow peaks and in dips. Those at the Fermi level are averaged over about 0.1 eV, so beside a steep edge they take in its tail.", "The rest of the states lies in shells that aren't named, such as most elements' outer s, or in no orbital, as between the atoms. Most metals' empty p shells aren't projected on, so their neighbours' counts and shares take in part of that weight.", "These states are calculated without spin–orbit coupling, which would split Sb 5p and Te 5p."], "values": {"filled_shells": {"Rh 4d": {"electrons_per_atom": 8.4, "centre_eV": -2.74, "lower_mark_eV": -5.1, "upper_mark_eV": -1.0}, "Sb 5s": {"electrons_per_atom": 1.6, "centre_eV": -10.17, "lower_mark_eV": -10.8, "upper_mark_eV": -6.2}, "Sb 5p": {"electrons_per_atom": 3.1, "centre_eV": -4.02, "lower_mark_eV": -6.2, "upper_mark_eV": -1.2}, "Te 5s": {"electrons_per_atom": 1.7, "centre_eV": -12.6, "lower_mark_eV": -13.4, "upper_mark_eV": -7.7}, "Te 5p": {"electrons_per_atom": 4.0, "centre_eV": -4.62, "lower_mark_eV": -6.4, "upper_mark_eV": -1.0}}, "states_at_the_fermi_level_per_eV_per_atom": 0.52, "mean_states_per_eV_per_atom_in_ranges_from_the_fermi_level": {"−1.5 to 0 eV": 0.73, "−0.3 to 0 eV": 0.56, "0 to 0.3 eV": 0.49, "0 to 1.5 eV": 0.48}, "shares_at_the_fermi_level_percent": {"Rh 4d": 54, "Te 5p": 22, "Sb 5p": 15, "Te 5s": 3, "Sb 5s": 2, "the rest": 5}, "states_at_the_fermi_level_per_eV_per_atom_of_its_element": {"Rh 4d": 0.56, "Sb 5s": 0.048, "Sb 5p": 0.3, "Te 5s": 0.058, "Te 5p": 0.44}}, "structure": {"cell": {"a": 4.003, "c": 5.637}, "sites": [["Rh", "2g", 0, 0, 0.2469], ["Sb", "1c", "1/3", "2/3", 0], ["Te", "1f", "2/3", "1/3", 0.5]], "relaxed_in": "r²SCAN", "starting_structure": "a calculated one from the Alexandria database"}, "ground_state": {"method": "r²SCAN", "program": "our DFT code", "energy_above_hull_meV_per_atom": 34, "magnetic_order": "none"}, "notes_on_the_results": {"notes": ["Within 1.5 eV of the Fermi level the density of states, per eV and atom and averaged over about 0.1 eV, is highest (1.66) at the lower end of that range. Within 1.5 eV of the Fermi level it is lowest (0.30) at +1.45 eV."]}, "run_times": {"this_property": ["Our DFT code, r²SCAN single point with density of states (4 atoms, 700 k-points, 4,332-point k-mesh for the density of states): 24 s on 4 vCPUs (AMD EPYC)."]}}